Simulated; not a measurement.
{"formula": "Mn2GeS4", "space_group": "Pnma", "property": "effective masses", "method": {"name": "r²SCAN without spin–orbit coupling or phonons, as the bare bands' conductivity masses, averaged over each edge's carriers at 300 K", "program": "The DFT code and BoltzTraP2 26.3.1", "known_error": "We have no test on magnets, whose masses depend strongly on the functional."}, "notes": ["A carrier's mass is the harmonic mean over directions.", "The distance to the next band is the least at one k-point, among the states within 0.1 eV of the edge.", "The moments are held in their order, which a real crystal may have lost at 300 K. Another order, even of nearly the same energy, can halve or double a heavy mass.", "Values are capped at 50 mₑ. A heavier mass is only rough, and the interpolation's noise can make it far too light.", "Coordinates of k are in the reciprocal axes of the conventional cell.", "The remaining notes are on the crystal's structure and ground state.", "r²SCAN can choose the wrong magnetic order, or give one to a crystal that really has none."], "caution": "Some of these results are doubtful; see the notes after them.", "values": {"electron_mass_mₑ": 1.5, "electron_masses_by_direction_mₑ": {"along b": 0.9, "along c": 1.5, "along a": 4.6}, "electron_density_of_states_mass_mₑ": 2.5, "effective_density_of_conduction_states_at_300_K_per_cm3": 9.8e+19, "conduction_bottom_at": "near k = (0.11, 0, 0.42)", "distance_to_the_next_conduction_band_of_its_spin_eV": 0.1, "hole_mass_mₑ": 1.1, "hole_masses_by_direction_mₑ": {"along b": 0.46, "along c": 1.6, "along a": "over 50"}, "hole_density_of_states_mass_mₑ": 1.9, "effective_density_of_valence_states_at_300_K_per_cm3": 6.7e+19, "valence_top_at": "Γ", "distance_to_the_next_valence_band_of_its_spin_eV": 0.18}, "structure": {"cell": {"a": 12.717, "b": 7.403, "c": 6.021}, "sites": [["Mn", "4a", 0, 0, 0], ["Mn", "4c", 0.2287, 0.25, 0.4933], ["Ge", "4c", 0.4105, 0.25, 0.9146], ["S", "4c", 0.0702, 0.25, 0.7426], ["S", "4c", 0.4073, 0.25, 0.2789], ["S", "8d", 0.1677, 0.5157, 0.2495]], "relaxed_in": "r²SCAN", "starting_structure": "a calculated one from the Materials Project"}, "ground_state": {"method": "r²SCAN", "program": "dft", "energy_above_hull_meV_per_atom": 0, "magnetic_order": "antiferromagnetic"}, "notes_on_the_results": {"notes": ["Holes, whose edge lies at Γ: 0.46 mₑ along b, 1.63 along c and 550 along a, with a harmonic mean of 1.08. Their density-of-states mass, with all bands and valleys, is 1.93 mₑ. At the edge's own wavevector, the next band of its spin lies 0.35 eV lower. Among the states within 0.1 eV of the edge, that vertical distance falls to about 0.18 eV.", "The gap of these bands, 1.12 eV, is well under HSE06's, 2.16, so their edges may be other states than the real ones, or have other shapes.", "The remaining notes are on the crystal's structure and ground state.", "Without a U, the gap in r²SCAN of a compound with moments on an open d shell can be several times too narrow."]}, "run_times": {"this_property": ["r²SCAN single point with band energies, 6 runs (28 atoms, 90 k-points, spin-polarised): from 27 s (bands at 1 k-point) to 2.7 min (bands at 227 k-points) on 16 vCPUs (AMD EPYC), summing to 10 min.", "BoltzTraP2, band interpolation and Boltzmann transport (28 atoms, 12 bands, 485 irreducible k-points): 7 s on 4 vCPUs (AMD EPYC).", "Together these used 2.7 vCPU-hours."]}}